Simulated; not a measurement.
{"formula": "Hf2O(PO4)2", "space_group": "Cmce", "property": "orbital make-up of the electronic states", "method": {"name": "r²SCAN, with Löwdin's projections of the states", "program": "our DFT code", "known_error": "In our tests on 61 crystals, our DFT code and VASP agreed within 0.05 eV on a centre and 1 point on a share nine times in ten, but another choice of orbitals often changes a share by 10 to 60% of itself, and typically moves a centre by 0.1 eV, or by 0.3 for an early metal's d and 0.7 for a metal's p."}, "notes": ["Our DFT code projects the states on free atoms' orbitals, made orthogonal by Löwdin's method, and our own script averages over energy, so counts and shares are approximate.", "A shell's centre is the mean energy of the middle 80% of its filled states, over all its element's atoms, and its marks are the means around their 10% and 90% points. Its count includes its share of the bonds, so a formally empty shell has one too.", "What a shell has below the lowest energy that is counted, as in the 2s bands of N, O and F, is left out, so its count can be short.", "Energies are from the valence-band top, and states are counted down to −12 eV. A shell may have gaps between its marks, so its centre is a mean and needn't be a level. Weight in a distant band can pull a mark far out, and the centre too.", "The shares of the highest filled and the lowest empty state are means over any states that are degenerate with them. Those within 0.3 eV can differ, since a flatter band nearby can outweigh that state.", "The rest of the states lies in shells that aren't named, such as most elements' outer s, or in no orbital, as between the atoms. Most metals' empty p shells aren't projected on, so their neighbours' counts and shares take in part of that weight.", "These states are calculated without spin–orbit coupling, which would split Hf 5d.", "The remaining notes are on the crystal's structure and ground state.", "The gap in r²SCAN is typically 20 to 30% too narrow, by our tests."], "structure": {"cell": {"a": 6.61, "b": 8.661, "c": 11.864}, "sites": [["Hf", "8f", 0, 0.2059, 0.0621], ["P", "8f", 0, 0.1066, 0.3527], ["O", "4a", 0, 0, 0], ["O", "8f", 0, 0.0639, 0.6229], ["O", "8f", 0, 0.1383, 0.228], ["O", "16g", 0.1761, 0.1913, 0.415]], "relaxed_in": "r²SCAN", "starting_structure": "a calculated one from the Materials Cloud three-dimensional crystals database, as copied in the data set Massive Atomic Diversity"}, "values": {"filled_shells": {"Hf 5d": {"electrons_per_atom": 1.7, "centre_eV": -3.57, "lower_mark_eV": -6.8, "upper_mark_eV": -1.1}, "P 3p": {"electrons_per_atom": 1.0, "centre_eV": -5.3, "lower_mark_eV": -6.4, "upper_mark_eV": -2.4}, "O 2p": {"electrons_per_atom": 5.0, "centre_eV": -2.83, "lower_mark_eV": -6.5, "upper_mark_eV": -0.5}}, "shares_within_0.3_eV_of_the_valence_band_top_percent": {"O 2p": 97, "Hf 5d": 2, "the rest": 1}, "shares_within_0.3_eV_of_the_conduction_band_bottom_percent": {"Hf 5d": 86, "O 2p": 5, "P 3p": 4, "the rest": 4}, "shares_of_the_highest_filled_state_percent": {"O 2p": 97, "Hf 5d": 2, "the rest": 1}, "shares_of_the_lowest_empty_state_percent": {"Hf 5d": 85, "P 3p": 5, "O 2p": 4, "the rest": 6}}, "ground_state": {"method": "r²SCAN", "program": "our DFT code", "energy_above_hull_meV_per_atom": 5, "magnetic_order": "none"}, "notes_on_the_results": {"notes": ["The remaining notes are on the crystal's structure and ground state.", "The crystal lies 5 meV per atom above another structure of this formula, one from the Materials Project in space group C2/m."]}, "run_times": {"this_property": ["Our DFT code, r²SCAN single point with density of states (26 atoms, 75 k-points, 605-point k-mesh for the density of states): 23 s on 16 vCPUs (AMD EPYC)."]}}